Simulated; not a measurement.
{"formula": "Cu2ZnSnS4", "space_group": "I-4", "property": "dielectric response", "method": {"name": "r²SCAN perturbation theory, at 0 K", "program": "dft", "known_error": "In our tests against measurements, in r²SCAN, electronic permittivities over 5, in transition metals' compounds, were typically 16% too high (12 crystals), and static ones under 20 in those compounds were 13% off (10, mostly measured at room temperature)."}, "notes": ["In our tests on crystals that have gaps under 1.5 eV and no Pb or Bi, the electronic permittivity was up to 40% off.", "Our six compounds of Cu had electronic permittivities 15 to 38% too high.", "The indices and the reflectance, at normal incidence, hold well below the gap and above the vibrations, and the polarisability is by Clausius and Mossotti's relation. A single permittivity is a mean over directions, and the single index and the reflectance follow from the mean electronic permittivity. The principal indices are listed lowest first, and the birefringence is their spread.", "Tensors have x along a and y in the plane of a and b, and a Born tensor is that of the atom at its site's listed position, with a row for each direction of the field. An element's sites are numbered in the structure's order.", "The listed frequencies are harmonic, at Γ and transverse, with each degenerate set given once. Stability away from Γ wasn't calculated.", "The static permittivity is for a cell that keeps its shape, so it leaves out any part from a piezoelectric strain.", "The values leave out spin–orbit coupling.", "The remaining notes are on the crystal's structure and ground state.", "r²SCAN puts Cu's and Ag's filled d levels too high, so such a compound's gap is typically 0.6 to 1.1 eV too narrow, and can close."], "structure": {"cell": {"a": 5.414, "c": 10.821}, "sites": [["Cu", "2a", 0, 0, 0], ["Cu", "2c", 0, 0.5, 0.25], ["Zn", "2b", 0, 0, 0.5], ["Sn", "2d", 0, 0.5, 0.75], ["S", "8g", 0.2423, 0.2642, 0.3791]], "relaxed_in": "r²SCAN", "starting_structure": "a measured one from the Crystallography Open Database"}, "values": {"static_permittivity": 11.8, "electronic_permittivity": 9.27, "ionic_permittivity": 2.52, "refractive_index": 3.04, "principal_refractive_indices": [3.021, 3.056, 3.056], "birefringence": 0.035, "reflectance_below_the_gap": 0.256, "electronic_polarisability_Å3_per_formula_unit": 27.8, "static_permittivity_tensor": [[11.6, 0, 0], [0, 11.6, 0], [0, 0, 12.1]], "electronic_permittivity_tensor": [[9.34, 0, 0], [0, 9.34, 0], [0, 0, 9.13]], "born_charges_e": [{"site": "Cu1", "mean": 0.8, "tensor": [[0.81, 0.34, 0], [-0.34, 0.81, 0], [0, 0, 0.77]]}, {"site": "Cu2", "mean": 0.78, "tensor": [[0.74, -0.07, 0], [0.07, 0.74, 0], [0, 0, 0.87]]}, {"site": "Zn", "mean": 2.09, "tensor": [[2.01, 0.33, 0], [-0.33, 2.01, 0], [0, 0, 2.26]]}, {"site": "Sn", "mean": 3.2, "tensor": [[3.18, 0.05, 0], [-0.05, 3.18, 0], [0, 0, 3.23]]}, {"site": "S", "mean": -1.72, "tensor": [[-1.89, 0.01, 0.78], [0.34, -1.48, -0.12], [0.72, 0.07, -1.78]]}], "infrared_active_frequencies_cm-1": [77, 89, 99, 100, 149, 167, 236, 248, 289, 313, 331, 344], "permittivity_that_each_adds": [0.0, 0.06, 0.01, 0.0, 0.0, 0.02, 0.62, 0.86, 0.29, 0.1, 0.38, 0.19], "other_optical_frequencies_cm-1": [284, 290, 323], "highest_polar_longitudinal_frequency_cm-1": 358}, "measured": ["The measured highest Raman-active phonon that isn't an LO mode is 352 cm⁻¹, by polarised Raman scattering, on a single crystal (Guc et al., Scientific Reports, 2016).", "A measured frequency includes anharmonicity, which a harmonic one leaves out, and a mode that the measurement doesn't see can lie higher.", "Measured: electronic permittivity 6.95 (Sellmeier extrapolation to infinite wavelength, spectroscopic ellipsometry).", "Measured: refractive index 2.817 (at 590.4 nm, 300 K, spectroscopic ellipsometry).", "Measured: refractive index 2.694 (at 1549.8 nm, 300 K, spectroscopic ellipsometry).", "Measured: refractive index 1.912 (at 193.7 nm, 300 K, spectroscopic ellipsometry)."], "ground_state": {"method": "r²SCAN", "program": "dft", "energy_above_hull_meV_per_atom": 2, "magnetic_order": "none"}, "notes_on_the_results": {"notes": ["Of the 2.52 that the ions add to the mean permittivity, 0.86 comes from the vibration at 248 cm⁻¹ (kinetic energy 75% S and 13% Cu), 0.62 from that at 236 cm⁻¹ (73% S and 18% Cu) and 0.38 from that at 331 cm⁻¹ (83% S and 17% Sn). The polar vibrations' mean frequency, weighted by what each adds and taken over inverse squares, is 265 cm⁻¹. That leaves out those under 236 cm⁻¹, which together add only 0.09.", "The lowest optical vibration's kinetic energy is 69% Cu and 14% S, and the highest one's 85% S and 15% Sn."]}, "run_times": {"this_property": ["r²SCAN DFPT Γ-point phonons, permittivity and Born charges with their ground state (8 atoms, 245 k-points): 17 min on 16 vCPUs (AMD EPYC)."]}}